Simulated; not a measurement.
{"material": "amorphous SiO₂/largely crystalline HfO₂ with an oxide layer of 50% B and 50% Ra", "family": "dipole layers between amorphous silica and largely crystalline hafnia", "design": {"dopant": "Ra", "codopant": "B", "share": 50}, "added_cations_1e14_per_cm2": {"B": 3.63, "Ra": 3.63}, "method": "Learned potentials made this structure. NEP89 quenched the two films, and PET-MAD relaxed them, and then, with every mass set to 25 u, melted the middle of the stack at 5000 K, held it at 3200 K for 4.5 ps, cooled it to 1400 K in 9 ps and then to 100 K, and relaxed it. r²SCAN at 500 eV (PAW, Γ point, dipole correction) then relaxed it for up to 12 steps, towards 0.12 eV/Å. Atoms tagged 0 stayed where the potentials put them, and those tagged 2 moved as one body. The undoped stacks' and crystalline oxides' values were calculated beforehand in the DFT code, with the same PAW files. A threshold shift is the vacuum step of a blank, which is the same stack with a layer of HfO₂, less this stack's.", "check_against_measurements": "This method missed its check: for six elements, differences between mean shifts were 0.32 V off, where 0.25 was allowed and predicting no change gives 0.44. That supports a large change's direction, and not its size. The other quantities are unchecked. No measured shift was compared for B. No measured shift was compared for Ra.", "limits": "There is no silicon channel, gate metal or fixed charge, and the layer was put at the interface by hand. The potentials have no explicit long-range electrostatics. PET-MAD's energies favour large dipoles more than r²SCAN's do, so it probably exaggerates differences between layers. The slab's free faces can set its gap. The melt's height is fixed by an assumed volume for each oxide, which the added thickness mostly repeats.", "note": "This is one small glass. Its step scatters from glass to glass by 0.6 to 1.2 V, depending on the layer, so only the mean of many is a prediction. A state's shares are as the DFT code divides it among the atoms, and another division would give other shares.", "zero_of_the_shifts": "The blank only adds HfO₂ to HfO₂, which should shift nothing, yet its vacuum step lies 0.26 ± 0.05 V from that of the stack with no layer, for an unknown cause. So the zero of these shifts is unsure by about that much, and those from the blank were mostly more negative than the measured ones.", "threshold_shift_of_all_cells_V": {"mean": -0.933, "standard_error": 0.08, "cells": 128, "mean_from_the_stack_with_no_layer": -0.669}, "r2SCAN": {"vacuum_step_hafnia_less_silica_eV": 0.194, "slab_gap_eV": 3.739, "highest_filled_state_shares": {"Si": 0.0, "O": 0.92, "Hf": 0.03, "Ra": 0.04, "B": 0.01}, "lowest_empty_state_shares": {"Si": 0.27, "O": 0.68, "Hf": 0.0, "Ra": 0.03, "B": 0.0}, "threshold_shift_V": -1.442, "largest_force_left_eV_per_angstrom": 0.077, "dopants": {"B": {"effective_coordination_number": 2.94, "oxygen_bond_angstrom": 1.374, "share_of_its_oxygens_on_Si": 0.0, "share_of_its_oxygens_on_Hf": 0.73}, "Ra": {"effective_coordination_number": 5.72, "oxygen_bond_angstrom": 2.797, "share_of_its_oxygens_on_Si": 0.26, "share_of_its_oxygens_on_Hf": 0.68}}, "Si_O_Si_bridges": 47, "oxygens_on_one_Si": 2, "O_O_bonds": 0}, "structure_from_the_learned_potentials": {"cell_angstrom": [10.5, 10.5, 29.0], "elements": "Si O O O O O O Si O Si O O Si O Si Si O O O O O O O Si O Si Si Si O Si O O Si O Si O O O Si Si O O O O O O Si Si O O O O O O Si Si O O O O O Si Si O O O O Si O Si O Si Hf O O Hf O O Hf Hf Hf O O Hf O O Hf O O O O O O Hf Hf O O Hf O O O O O O O O Hf O O Hf O O Hf Hf O O Hf O O O O O O Hf O Hf O O O Hf O O O Hf Hf Hf Hf O O O O O Hf Hf O Ra O Ra B O O O B O O B O B O Ra O Ra", "tags": "111010101010111010011001010101100011111010010110000111001101001101000001211112221112221121212212111211121112221221221211222121111212212121212222111111111111111111", "positions_angstrom": [[8.463, 3.734, 11.646], [2.734, 10.291, 11.24], [1.027, 5.604, 13.178], [4.388, 4.452, 5.981], [1.983, 7.572, 11.456], [7.135, 4.186, 5.914], [2.048, 2.365, 11.691], [8.097, 5.47, 6.289], [7.341, 2.553, 12.023], [2.338, 1.19, 5.725], [6.42, 1.409, 9.748], [5.652, 2.505, 7.358], [5.744, 7.505, 9.497], [7.148, 6.7, 9.66], [9.9, 5.927, 13.298], [0.326, 8.301, 8.35], [8.11, 8.89, 11.596], [5.387, 7.601, 7.959], [7.51, 8.94, 6.892], [6.36, 0.105, 12.173], [3.534, 6.025, 12.609], [2.685, 3.723, 7.693], [7.8, 0.941, 7.483], [1.002, 3.337, 10.85], [9.202, 10.196, 5.337], [6.22, 1.524, 11.361], [0.176, 9.542, 5.668], [2.032, 6.036, 11.963], [9.549, 5.746, 5.588], [3.187, 1.374, 11.049], [9.688, 6.982, 12.071], [5.148, 8.707, 5.697], [6.307, 1.23, 8.13], [0.181, 9.492, 7.282], [1.7, 9.061, 10.855], [5.956, 5.268, 12.465], [9.673, 8.07, 9.517], [4.677, 6.72, 10.43], [7.368, 5.229, 9.021], [5.132, 10.328, 5.953], [8.826, 4.702, 12.941], [1.743, 5.409, 5.753], [5.978, 4.854, 8.195], [1.646, 4.861, 10.872], [0.517, 6.892, 7.56], [3.355, 1.719, 9.472], [5.056, 6.457, 12.016], [0.481, 6.482, 5.986], [0.49, 7.967, 5.2], [2.345, 2.781, 5.268], [3.814, 0.568, 5.408], [5.948, 8.989, 10.124], [1.61, 8.829, 9.253], [9.98, 3.159, 11.376], [2.765, 4.144, 6.123], [6.256, 7.944, 6.628], [7.905, 4.316, 10.242], [5.67, 7.975, 12.518], [8.501, 5.274, 7.865], [4.632, 1.841, 11.686], [6.557, 0.323, 5.29], [7.849, 10.387, 6.221], [6.516, 9.08, 11.64], [0.219, 9.383, 11.504], [1.267, 0.123, 5.096], [0.984, 2.75, 9.341], [5.297, 0.058, 7.579], [2.272, 2.344, 8.438], [1.971, 1.234, 7.309], [5.749, 4.013, 6.804], [7.004, 6.656, 6.009], [9.523, 8.301, 11.136], [9.921, 2.177, 23.469], [4.44, 0.414, 19.951], [7.289, 3.659, 20.087], [0.247, 5.798, 19.839], [9.431, 9.094, 18.124], [3.523, 3.926, 23.896], [2.081, 7.425, 22.374], [4.672, 5.674, 23.462], [3.006, 3.926, 18.541], [4.15, 9.142, 18.107], [1.876, 2.101, 15.253], [9.919, 5.676, 23.478], [5.921, 5.675, 21.877], [5.963, 0.424, 23.843], [0.392, 2.17, 19.822], [4.65, 3.942, 19.896], [8.771, 7.428, 23.904], [4.243, 1.563, 14.986], [8.775, 0.433, 23.904], [1.75, 0.48, 20.248], [8.772, 3.925, 23.899], [4.67, 9.172, 23.468], [0.274, 9.18, 19.804], [0.671, 9.17, 21.892], [8.97, 2.508, 18.701], [0.583, 5.8, 16.47], [4.044, 2.193, 18.182], [0.714, 3.928, 23.842], [6.971, 7.424, 20.169], [9.625, 6.07, 17.838], [9.667, 4.059, 20.166], [3.199, 9.173, 22.08], [9.626, 7.443, 20.041], [6.594, 1.623, 17.951], [2.878, 7.498, 18.39], [8.45, 2.178, 22.08], [0.715, 0.427, 23.842], [7.336, 7.427, 22.371], [1.508, 5.496, 18.335], [3.523, 7.425, 23.895], [9.922, 9.176, 23.479], [5.478, 5.805, 19.734], [8.449, 9.179, 22.093], [3.195, 5.675, 22.079], [8.204, 0.406, 18.436], [0.678, 2.176, 21.887], [1.809, 3.843, 20.231], [7.007, 0.448, 20.251], [0.669, 5.68, 21.89], [3.202, 2.174, 22.086], [5.964, 3.932, 23.843], [5.62, 2.082, 19.642], [3.524, 0.423, 23.899], [5.548, 9.194, 19.804], [6.807, 5.749, 18.184], [0.265, 3.8, 15.834], [1.712, 7.407, 20.131], [7.337, 0.428, 22.376], [4.401, 7.486, 19.993], [8.448, 5.678, 22.089], [5.963, 7.421, 23.838], [8.149, 7.505, 18.438], [7.334, 3.928, 22.37], [2.925, 0.46, 18.514], [4.67, 2.175, 23.475], [6.892, 9.249, 18.28], [5.924, 2.181, 21.892], [4.016, 5.75, 18.211], [0.713, 7.427, 23.852], [5.924, 9.171, 21.885], [2.085, 3.924, 22.37], [2.086, 0.424, 22.372], [6.255, 5.094, 15.936], [4.494, 4.116, 14.36], [2.485, 4.138, 16.397], [8.183, 3.165, 16.066], [8.549, 3.45, 19.625], [7.281, 7.259, 16.513], [8.599, 0.606, 16.46], [9.751, 0.442, 19.858], [3.051, 1.326, 15.54], [1.859, 7.311, 16.517], [1.517, 2.124, 18.217], [6.712, 6.034, 16.763], [2.823, 0.259, 16.376], [1.536, 3.287, 15.863], [9.824, 6.368, 14.849], [0.281, 9.661, 15.836], [1.59, 9.292, 18.305], [5.719, 9.992, 15.908]]}, "structure_after_r2SCAN": {"cell_angstrom": [10.5, 10.5, 29.0], "elements": "Si O O O O O O Si O Si O O Si O Si Si O O O O O O O Si O Si Si Si O Si O O Si O Si O O O Si Si O O O O O O Si Si O O O O O O Si Si O O O O O Si Si O O O O Si O Si O Si Hf O O Hf O O Hf Hf Hf O O Hf O O Hf O O O O O O Hf Hf O O Hf O O O O O O O O Hf O O Hf O O Hf Hf O O Hf O O O O O O Hf O Hf O O O Hf O O O Hf Hf Hf Hf O O O O O Hf Hf O Ra O Ra B O O O B O O B O B O Ra O Ra", "tags": "111010101010111010011001010101100011111010010110000111001101001101000001211112221112221121212212111211121112221221221211222121111212212121212222111111111111111111", "positions_angstrom": [[8.411, 3.617, 11.55], [2.707, 10.249, 11.211], [0.868, 5.587, 13.105], [4.388, 4.452, 5.981], [1.917, 7.556, 11.46], [7.135, 4.186, 5.914], [2.022, 2.329, 11.659], [8.097, 5.47, 6.289], [7.34, 2.418, 11.978], [2.338, 1.19, 5.725], [6.405, 1.336, 9.739], [5.652, 2.505, 7.358], [5.707, 7.443, 9.502], [7.115, 6.636, 9.693], [9.724, 5.899, 13.098], [0.326, 8.301, 8.35], [8.078, 8.873, 11.601], [5.387, 7.601, 7.959], [7.51, 8.94, 6.892], [6.271, 0.011, 12.166], [3.443, 6.01, 12.604], [2.685, 3.723, 7.693], [7.8, 0.941, 7.483], [0.968, 3.294, 10.829], [9.202, 10.196, 5.337], [6.184, 1.428, 11.348], [0.176, 9.542, 5.668], [1.95, 6.014, 11.955], [9.549, 5.746, 5.588], [3.161, 1.33, 11.046], [9.637, 6.904, 11.814], [5.148, 8.707, 5.697], [6.307, 1.23, 8.13], [0.181, 9.492, 7.282], [1.665, 9.033, 10.846], [5.803, 5.044, 12.25], [9.592, 8.136, 9.414], [4.595, 6.686, 10.386], [7.362, 5.189, 9.019], [5.132, 10.328, 5.953], [8.686, 4.681, 12.74], [1.743, 5.409, 5.753], [5.978, 4.854, 8.195], [1.613, 4.818, 10.862], [0.517, 6.892, 7.56], [3.335, 1.691, 9.464], [4.973, 6.32, 11.964], [0.481, 6.482, 5.986], [0.49, 7.967, 5.2], [2.345, 2.781, 5.268], [3.814, 0.568, 5.408], [5.933, 8.925, 10.118], [1.609, 8.782, 9.243], [9.947, 3.074, 11.324], [2.765, 4.144, 6.123], [6.256, 7.944, 6.628], [7.868, 4.152, 10.129], [5.656, 7.83, 12.482], [8.501, 5.274, 7.865], [4.613, 1.798, 11.646], [6.557, 0.323, 5.29], [7.849, 10.387, 6.221], [6.469, 8.987, 11.642], [0.162, 9.368, 11.422], [1.267, 0.123, 5.096], [0.966, 2.734, 9.308], [5.297, 0.058, 7.579], [2.272, 2.344, 8.438], [1.971, 1.234, 7.309], [5.749, 4.013, 6.804], [7.004, 6.656, 6.009], [9.461, 8.304, 11.036], [9.215, 1.718, 22.992], [3.776, -0.041, 19.47], [6.621, 3.177, 19.618], [-0.404, 5.355, 19.36], [8.82, 8.615, 17.667], [2.817, 3.467, 23.418], [1.374, 6.966, 21.896], [3.965, 5.215, 22.984], [2.392, 3.484, 18.108], [3.542, 8.697, 17.652], [1.293, 1.706, 14.769], [9.213, 5.218, 23.0], [5.215, 5.216, 21.399], [5.257, -0.035, 23.366], [-0.275, 1.716, 19.33], [4.001, 3.492, 19.445], [8.065, 6.969, 23.427], [3.602, 1.069, 14.359], [8.068, -0.026, 23.426], [1.081, 0.037, 19.759], [8.066, 3.466, 23.422], [3.964, 8.713, 22.99], [-0.369, 8.729, 19.311], [-0.036, 8.711, 21.415], [8.304, 2.054, 18.215], [0.148, 5.376, 16.066], [3.396, 1.756, 17.73], [0.008, 3.469, 23.364], [6.326, 6.971, 19.705], [9.101, 5.633, 17.376], [8.989, 3.63, 19.661], [2.492, 8.714, 21.602], [8.971, 6.982, 19.602], [5.93, 1.134, 17.466], [2.293, 7.054, 17.971], [7.744, 1.719, 21.602], [0.008, -0.032, 23.365], [6.63, 6.968, 21.893], [0.967, 5.098, 17.926], [2.816, 6.966, 23.417], [9.215, 8.717, 23.002], [4.873, 5.337, 19.25], [7.743, 8.72, 21.615], [2.489, 5.216, 21.601], [7.561, -0.063, 17.914], [-0.029, 1.717, 21.409], [1.137, 3.386, 19.76], [6.333, -0.022, 19.777], [-0.037, 5.221, 21.413], [2.495, 1.715, 21.608], [5.258, 3.473, 23.365], [4.978, 1.616, 19.149], [2.817, -0.036, 23.421], [4.914, 8.753, 19.316], [6.267, 5.261, 17.756], [-0.282, 3.496, 15.165], [1.051, 6.973, 19.682], [6.631, -0.031, 21.898], [3.777, 7.021, 19.534], [7.742, 5.219, 21.612], [5.256, 6.962, 23.361], [7.537, 7.05, 17.985], [6.628, 3.469, 21.893], [2.288, 0.011, 18.018], [3.963, 1.716, 22.997], [6.277, 8.765, 17.812], [5.217, 1.722, 21.414], [3.456, 5.291, 17.733], [0.007, 6.968, 23.374], [5.218, 8.712, 21.408], [1.379, 3.466, 21.892], [1.38, -0.035, 21.894], [5.856, 4.528, 15.519], [3.986, 3.696, 14.058], [1.871, 3.742, 15.946], [7.701, 2.633, 15.529], [7.881, 2.993, 19.137], [6.648, 6.782, 16.06], [7.986, 0.086, 15.976], [9.096, -0.014, 19.355], [2.455, 0.888, 15.016], [1.459, 6.842, 16.071], [0.856, 1.693, 17.731], [6.202, 5.521, 16.333], [2.245, -0.148, 15.894], [0.952, 2.906, 15.319], [9.499, 6.42, 14.581], [-0.271, 9.149, 15.413], [0.983, 8.829, 17.838], [5.078, 9.4, 15.448]]}, "run_times": ["melt and quench of 2 cells with the learned potential PET-MAD, 64 runs (162 atoms): 3,363 to 5,382 s each on 4 vCPUs (AMD EPYC).", "r²SCAN relaxation, 128 runs (162 atoms): 277 to 1,927 s each on 16 vCPUs (AMD EPYC, Intel Xeon).", "HSE06 single point, 4 runs (162 atoms): 402 to 919 s each on 16 vCPUs (AMD EPYC, Intel Xeon)."]}